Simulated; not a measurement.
{"formula": "Eu2Cu(SO4)2(TeO3)2", "space_group": "P-1", "property": "Bader charges", "method": {"name": "r²SCAN+U (U = 3 eV on Cu), with Bader's analysis of the density", "program": "our DFT code", "known_error": "In our tests on over 100 crystals, our DFT code's and VASP's mean charges of an element differed by 0.01 e in the median, and by about 0.3 e at most, in perchlorates, where our DFT code's match a calculation with all the electrons."}, "notes": ["Sites are numbered by element in the order of the structure's list, and are given only where an element's atoms differ by 0.05 e or more.", "A Bader charge is not an oxidation state: in a salt it's usually smaller, and in an alloy it also counts how the atoms share the space.", "Our own script averages the atoms' charges, and gives any maximum of the density on a bond between two like atoms of a non-metal or metalloid to those atoms.", "The values leave out spin–orbit coupling.", "The remaining notes are on the crystal's structure and ground state.", "r²SCAN puts Eu's filled 4f levels too high, which narrows the gap of a compound of divalent Eu or closes it, and its volume can be 5% too small. It also binds trivalent Eu too weakly, by about 0.6 eV for each Eu atom beyond its usual error, in our test against measurement.", "Beside the open 4f shell of trivalent Ce, Eu or Yb, the gap in r²SCAN+U usually opens at the 4f levels, and was 4 to 8 times too narrow in our tests on five oxides.", "r²SCAN+U can choose the wrong magnetic order, or give one to a crystal that really has none."], "caution": "The crystal's structure or ground state is in some doubt; see the notes after the results.", "values": {"mean_charges_e": {"Eu": 2.21, "Cu": 1.28, "Te": 2.43, "S": 4.08, "O": -1.34}, "charges_of_unlike_sites_e": {"O1": -1.4, "O2": -1.41, "O3": -1.42, "O4": -1.22, "O5": -1.25, "O6": -1.23, "O7": -1.43}, "mean_basin_volumes_Å3": {"Eu": 15.0, "Cu": 8.9, "Te": 18.1, "S": 3.5, "O": 14.8}}, "structure": {"cell": {"a": 5.213, "b": 7.978, "c": 8.22, "alpha": 61.88, "beta": 74.32, "gamma": 85.3}, "sites": [["Eu", "2i", 0.0668, 0.2518, 0.5174], ["Cu", "1a", 0, 0, 0], ["Te", "2i", 0.4922, 0.7317, 0.1511], ["S", "2i", 0.2567, 0.7467, 0.7543], ["O", "2i", 0.1461, 0.5864, 0.745], ["O", "2i", 0.1376, 0.7472, 0.9367], ["O", "2i", 0.1868, 0.9205, 0.5937], ["O", "2i", 0.2552, 0.9287, 0.153], ["O", "2i", 0.2624, 0.5628, 0.3872], ["O", "2i", 0.2678, 0.1851, 0.7625], ["O", "2i", 0.4519, 0.265, 0.2761]], "relaxed_in": "r²SCAN+U (U = 3 eV on Cu)", "starting_structure": "a measured one from the Crystallography Open Database"}, "ground_state": {"method": "r²SCAN+U", "program": "our DFT code", "energy_above_hull_meV_per_atom": 0, "magnetic_order": "ferromagnetic", "kind_of_order_is_decided_in_this_method": false}, "notes_on_the_results": {"notes": ["The remaining notes are on the crystal's structure and ground state.", "Its Eu has a moment of about 6 μB, which marks it as trivalent, or nearly so. The real trivalent ion has no moment in its ground state, since its orbital moment, which is left out here, cancels its spin. r²SCAN+U also puts its one empty majority-spin 4f level at or just above the Fermi level, which closes any real gap or makes it far too narrow.", "The magnetic order is undecided, since the lowest states are too close to rank with confidence."]}, "run_times": {"this_property": ["Our DFT code, r²SCAN+U single point with Bader charges (21 atoms, 160 k-points, spin-polarised): 2.5 min on 16 vCPUs (AMD EPYC)."]}}